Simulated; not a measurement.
{"formula": "Ca28Al11", "space_group": "Imm2", "property": "electric field gradients and quadrupole couplings", "method": {"name": "r²SCAN", "program": "dft", "known_error": "In our tests on 74 crystals, 83 quadrupole couplings of various elements lay typically 10% from the measured ones, and within 25% four times in five, though small ones can be far off."}, "notes": ["The gradients are for atoms at rest. Vzz is the tensor's principal value of largest size. A coupling is the size of eQVzz/h, for the isotope's tabulated quadrupole moment Q (Stone, IAEA, INDC(NDS)-0833, 2021). A site's number counts its element's sites in the structure's order."], "caution": "Some of these results are doubtful; see the notes after them.", "values": {"sites": {"Ca1": {"Vzz_1e21_V_per_m2": 0.78, "asymmetry": 0.24, "isotope": "43Ca", "quadrupole_coupling_size_MHz": 0.771, "highest_NQR_line_MHz": 0.164}, "Ca2": {"Vzz_1e21_V_per_m2": -1.05, "asymmetry": 0.46, "isotope": "43Ca", "quadrupole_coupling_size_MHz": 1.04, "highest_NQR_line_MHz": 0.218}, "Ca3": {"Vzz_1e21_V_per_m2": -0.69, "asymmetry": 0.12, "isotope": "43Ca", "quadrupole_coupling_size_MHz": 0.679, "highest_NQR_line_MHz": 0.145}, "Ca4": {"Vzz_1e21_V_per_m2": 3.06, "asymmetry": 0.2, "isotope": "43Ca", "quadrupole_coupling_size_MHz": 3.01, "highest_NQR_line_MHz": 0.643}, "Ca5": {"Vzz_1e21_V_per_m2": 3.19, "asymmetry": 0.16, "isotope": "43Ca", "quadrupole_coupling_size_MHz": 3.15, "highest_NQR_line_MHz": 0.673}, "Ca6": {"Vzz_1e21_V_per_m2": -0.99, "asymmetry": 0.24, "isotope": "43Ca", "quadrupole_coupling_size_MHz": 0.976, "highest_NQR_line_MHz": 0.208}, "Ca7": {"Vzz_1e21_V_per_m2": -0.97, "asymmetry": 0.22, "isotope": "43Ca", "quadrupole_coupling_size_MHz": 0.962, "highest_NQR_line_MHz": 0.205}, "Ca8": {"Vzz_1e21_V_per_m2": -0.5, "asymmetry": 0.25, "isotope": "43Ca", "quadrupole_coupling_size_MHz": 0.497, "highest_NQR_line_MHz": 0.106}, "Ca9": {"Vzz_1e21_V_per_m2": 2.74, "asymmetry": 0.28, "isotope": "43Ca", "quadrupole_coupling_size_MHz": 2.7, "highest_NQR_line_MHz": 0.575}, "Ca10": {"Vzz_1e21_V_per_m2": 2.95, "asymmetry": 0.19, "isotope": "43Ca", "quadrupole_coupling_size_MHz": 2.91, "highest_NQR_line_MHz": 0.622}, "Ca11": {"Vzz_1e21_V_per_m2": -1.05, "asymmetry": 0.35, "isotope": "43Ca", "quadrupole_coupling_size_MHz": 1.04, "highest_NQR_line_MHz": 0.22}, "Ca12": {"Vzz_1e21_V_per_m2": 1.38, "asymmetry": 0.7, "isotope": "43Ca", "quadrupole_coupling_size_MHz": 1.36, "highest_NQR_line_MHz": 0.277}, "Ca13": {"Vzz_1e21_V_per_m2": 1.12, "asymmetry": 0.83, "isotope": "43Ca", "quadrupole_coupling_size_MHz": 1.11, "highest_NQR_line_MHz": 0.219}, "Ca14": {"Vzz_1e21_V_per_m2": 2.15, "asymmetry": 0.45, "isotope": "43Ca", "quadrupole_coupling_size_MHz": 2.12, "highest_NQR_line_MHz": 0.445}, "Ca15": {"Vzz_1e21_V_per_m2": 2.21, "asymmetry": 0.3, "isotope": "43Ca", "quadrupole_coupling_size_MHz": 2.18, "highest_NQR_line_MHz": 0.463}, "Al1": {"Vzz_1e21_V_per_m2": -0.92, "asymmetry": 0.14, "Vzz_axis": "along a", "isotope": "27Al", "quadrupole_coupling_size_MHz": 3.27, "highest_NQR_line_MHz": 0.979}, "Al2": {"Vzz_1e21_V_per_m2": 0.92, "asymmetry": 0.28, "Vzz_axis": "at 42° to its shortest bond (to Ca)", "isotope": "27Al", "quadrupole_coupling_size_MHz": 3.26, "highest_NQR_line_MHz": 0.965}, "Al3": {"Vzz_1e21_V_per_m2": -0.95, "asymmetry": 0.04, "Vzz_axis": "along a", "isotope": "27Al", "quadrupole_coupling_size_MHz": 3.35, "highest_NQR_line_MHz": 1.01}, "Al4": {"Vzz_1e21_V_per_m2": 0.94, "asymmetry": 0.02, "Vzz_axis": "at 36° to its shortest bond (to Ca)", "isotope": "27Al", "quadrupole_coupling_size_MHz": 3.32, "highest_NQR_line_MHz": 0.995}, "Al5": {"Vzz_1e21_V_per_m2": -0.9, "asymmetry": 0.42, "Vzz_axis": "along a", "isotope": "27Al", "quadrupole_coupling_size_MHz": 3.17, "highest_NQR_line_MHz": 0.923}, "Al6": {"Vzz_1e21_V_per_m2": 0.85, "asymmetry": 0.6, "Vzz_axis": "along b", "isotope": "27Al", "quadrupole_coupling_size_MHz": 3.02, "highest_NQR_line_MHz": 0.853}}}, "structure": {"cell": {"a": 5.398, "b": 61.63, "c": 7.616}, "sites": [["Ca", "2a", 0, 0, 0], ["Ca", "2b", 0, 0.5, 0.1888], ["Ca", "4d", 0, 0.0441, 0.6271], ["Ca", "4d", 0, 0.0589, 0.0818], ["Ca", "4d", 0, 0.1177, 0.7674], ["Ca", "4d", 0, 0.1368, 0.2043], ["Ca", "4d", 0, 0.1765, 0.8333], ["Ca", "4d", 0, 0.2248, 0.2096], ["Ca", "4d", 0, 0.2371, 0.7408], ["Ca", "4d", 0, 0.294, 0.0643], ["Ca", "4d", 0, 0.3179, 0.6466], ["Ca", "4d", 0, 0.3536, 0.0232], ["Ca", "4d", 0, 0.4046, 0.6566], ["Ca", "4d", 0, 0.4162, 0.1347], ["Ca", "4d", 0, 0.4699, 0.795], ["Al", "2a", 0, 0, 0.4133], ["Al", "4d", 0, 0.0909, 0.4072], ["Al", "4d", 0, 0.1802, 0.4207], ["Al", "4d", 0, 0.2732, 0.4473], ["Al", "4d", 0, 0.3611, 0.4326], ["Al", "4d", 0, 0.4563, 0.3947]], "relaxed_in": "r²SCAN", "starting_structure": "a guess, made by putting other elements into another crystal's structure, and relaxing or resizing it with learned potentials"}, "ground_state": {"method": "r²SCAN", "program": "dft", "energy_above_hull_meV_per_atom": 9, "magnetic_order": "none"}, "notes_on_the_results": {"notes": ["By Löwdin's projections, Al1's p orbital along the axis of Vzz holds 1.08 electrons, and the two across it 1.02 each on average; Al3's p orbital along the axis of Vzz holds 1.08 electrons, and the two across it 1.02 each on average; Al4's p orbital along the axis of Vzz holds 1.00 electrons, and the two across it 1.06 each on average. These counts move charge from anions to cations, so they compare only between sites with like neighbours, and to about 0.03 electron. In our tests an imbalance of under 0.2 electron followed the gradient poorly.", "At Ca1, Ca2, Ca3, Ca4, Ca5, Ca6, Ca7, Ca8, Ca9, Ca10, Ca11, Ca12, Ca13, Ca14 and Ca15, a coarser mesh of k-points may change the gradient by up to a quarter, or by 0.04 × 10²¹ V/m² where it is small.", "Where the asymmetry is near 1, Vzz's sign and axis say little."]}, "run_times": {"this_property": ["r²SCAN single point with electric field gradients, 2 runs (39 atoms): 94 s (120 k-points) and 1.7 min (80 k-points) on 16 vCPUs (Intel Xeon).", "r²SCAN single point (39 atoms, 81 k-points): 3.4 min on 16 vCPUs (Intel Xeon).", "Together these used 1.8 vCPU-hours."]}}